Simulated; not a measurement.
{"formula": "Mg2NiZn", "space_group": "Imm2", "property": "orbital make-up of the electronic states", "method": {"name": "r²SCAN, with Löwdin's projections of the states", "program": "our DFT code", "known_error": "In our tests on 61 crystals, our DFT code and VASP agreed within 0.05 eV on a centre and 1 point on a share nine times in ten, but another choice of orbitals often changes a share by 10 to 60% of itself, and typically moves a centre by 0.1 eV, or by 0.3 for an early metal's d and 0.7 for a metal's p."}, "notes": ["Our DFT code projects the states on free atoms' orbitals, made orthogonal by Löwdin's method, and our own script averages over energy, so counts and shares are approximate.", "A shell's centre is the mean energy of the middle 80% of its filled states, over all its element's atoms, and its marks are the means around their 10% and 90% points. Its count includes its share of the bonds, so a formally empty shell has one too.", "In our tests against measurement (in arXiv:1505.05245 and arXiv:2007.11150), r²SCAN put the d states of Zn and Cd 1.6 to 3.2 eV too high.", "Energies are from the Fermi level, and states are counted down to −12 eV, or −17 for Zn 3d. A shell may have gaps between its marks, so its centre is a mean and needn't be a level. Weight in a distant band can pull a mark far out, and the centre too.", "Densities of states are of both spins, and are converged to about 5%, except beside narrow peaks and in dips. Those at the Fermi level are averaged over about 0.1 eV, so beside a steep edge they take in its tail."], "caution": "Some of these results are doubtful; see the notes after them.", "values": {"filled_shells": {"Ni 3d": {"electrons_per_atom": 9.1, "centre_eV": -1.63, "lower_mark_eV": -2.5, "upper_mark_eV": -0.9}, "Zn 3d": {"electrons_per_atom": 10.0, "centre_eV": -7.57, "lower_mark_eV": -7.7, "upper_mark_eV": -7.4}}, "states_at_the_fermi_level_per_eV_per_atom": 0.37, "mean_states_per_eV_per_atom_in_ranges_from_the_fermi_level": {"−1.5 to 0 eV": 0.83, "−0.3 to 0 eV": 0.42, "0 to 0.3 eV": 0.34, "0 to 1.5 eV": 0.28}, "shares_at_the_fermi_level_percent": {"Ni 3d": 39, "the rest": 60}, "states_at_the_fermi_level_per_eV_per_atom_of_its_element": {"Ni 3d": 0.58, "Zn 3d": 0.004}}, "structure": {"cell": {"a": 3.136, "b": 4.419, "c": 8.98}, "sites": [["Mg", "2a", 0, 0, 0], ["Mg", "2b", 0, 0.5, 0.2148], ["Ni", "2a", 0, 0, 0.4752], ["Zn", "2b", 0, 0.5, 0.7716]], "relaxed_in": "r²SCAN", "starting_structure": "a calculated one from the Alexandria database"}, "ground_state": {"method": "r²SCAN", "program": "our DFT code", "energy_above_hull_meV_per_atom": 76, "magnetic_order": "none"}, "notes_on_the_results": {"notes": ["Within 1.5 eV of the Fermi level the density of states, per eV and atom and averaged over about 0.1 eV, is highest (2.12) at −1.30 eV. It stays above half of that from −2.12 to −1.12 eV, which reaches beyond those 1.5 eV. Within 1.5 eV of the Fermi level it is lowest (0.22) at +0.95 eV.", "The rest of the states lies in shells that aren't named, such as most elements' outer s, or in no orbital, as between the atoms. At the Fermi level it is so large that the named shells are a poor description. Most metals' empty p shells aren't projected on, so their neighbours' counts and shares take in part of that weight.", "The remaining notes are on the crystal's structure and ground state.", "The crystal's relaxation began in space group Cm with 4 atoms in the primitive cell, and ended within 0.03 Å of the higher symmetry of space group Imm2."]}, "run_times": {"this_property": ["Our DFT code, r²SCAN single point with density of states (4 atoms, 1,296 k-points, 8,228-point k-mesh for the density of states): 31 s on 16 vCPUs (AMD EPYC)."]}}